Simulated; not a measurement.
{"formula": "Y2ZnGa2", "space_group": "C2/m", "property": "magnetic moments under pressure", "method": {"name": "r²SCAN, from cells of slightly less and more volume with the shape and atoms relaxed, at 0 K", "program": "dft", "known_error": "In our tests of r²SCAN on three strongly magnetic metals, the net moment's fall with pressure was within 12% of the measured one in two of them, but three times too small in YFe₂, and in 29 crystals whose d ln m/d ln V was 1 or more, another meta-GGA found no magnetic order in half, and typically differed by a factor of two in the rest."}, "caution": "The crystal's structure or ground state is in some doubt; see the notes after the results.", "values": {"log_moment_slope_with_log_volume": 0.13, "hydrostatic_bulk_modulus_GPa": 77.1}, "structure": {"cell": {"a": 10.671, "b": 4.348, "c": 10.444, "beta": 118.25}, "sites": [["Y", "4i", 0.0135, 0, 0.329], ["Y", "4i", 0.1845, 0, 0.0972], ["Zn", "4i", 0.2742, 0, 0.6526], ["Ga", "4i", 0.3611, 0, 0.4356], ["Ga", "4i", 0.4829, 0, 0.1165]], "relaxed_in": "r²SCAN", "starting_structure": "a calculated one from the Alexandria database"}, "ground_state": {"method": "r²SCAN", "program": "dft", "energy_above_hull_meV_per_atom": 23, "magnetic_order": "ferromagnetic", "kind_of_order_is_decided_in_this_method": false}, "notes_on_the_results": {"notes": ["With 2% less and more volume (steps of 0.02 in ln V), and the shape and atoms relaxed, in the same magnetic order, the pressure changes by +1.61 and −1.48 GPa, which is a bulk modulus of 77.1 GPa. Each 1% of volume changes a by 0.37%, b by 0.29% and c by 0.37%, and the angles too.", "The integral of the spin density's size, which is 0.14 μB per atom, changes by −0.31% when squeezed and by +0.22% when stretched, so d ln m/d ln V is 0.13. The net moment doesn't change.", "The remaining notes are on the crystal's structure and ground state.", "The magnetic order is undecided, since a rougher run with opposed spins, which are slight within the atomic spheres, ended near or below parallel spins and wasn't followed up. DFT often gives a metal weak moments that the real one lacks, so this one's may not be real."]}, "run_times": {"this_property": ["r²SCAN relaxation in a fixed cell, 7 runs (10 atoms, 480 k-points, spin-polarised): from 37 s (1 step) to 75 s (4 steps) on 16 vCPUs (AMD EPYC), summing to 6.6 min."]}}